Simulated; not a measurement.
{"material": "amorphous SiO₂/largely crystalline HfO₂ with an oxide layer of 75% Zr and 25% Sr", "family": "dipole layers between amorphous silica and largely crystalline hafnia", "design": {"dopant": "Sr", "codopant": "Zr", "share": 75}, "added_cations_1e14_per_cm2": {"Sr": 1.81, "Zr": 5.44}, "method": "Learned potentials made this structure. NEP89 quenched the two films, and PET-MAD relaxed them, and then, with every mass set to 25 u, melted the middle of the stack at 5000 K, held it at 3200 K for 4.5 ps, cooled it to 1400 K in 9 ps and then to 100 K, and relaxed it. r²SCAN at 500 eV (PAW, Γ point, dipole correction) then relaxed it for up to 12 steps, towards 0.12 eV/Å. Atoms tagged 0 stayed where the potentials put them, and those tagged 2 moved as one body. The undoped stacks' and crystalline oxides' values were calculated beforehand in the DFT code, with the same PAW files. A threshold shift is the vacuum step of a blank, which is the same stack with a layer of HfO₂, less this stack's.", "check_against_measurements": "This method missed its check: for six elements, differences between mean shifts were 0.32 V off, where 0.25 was allowed and predicting no change gives 0.44. That supports a large change's direction, and not its size. The other quantities are unchecked. Measured with Sr alone, in other stacks: the most negative of five caps of unknown dose (Kirsch et al., Applied Physics Letters, 2008), whose shifts were 0.25 to 0.6 V in size (Sivasubramani et al., VLSI Symposium 2007). No measured shift was compared for Zr.", "limits": "There is no silicon channel, gate metal or fixed charge, and the layer was put at the interface by hand. The potentials have no explicit long-range electrostatics. PET-MAD's energies favour large dipoles more than r²SCAN's do, so it probably exaggerates differences between layers. The slab's free faces can set its gap. The melt's height is fixed by an assumed volume for each oxide, which the added thickness mostly repeats.", "note": "This is one small glass. Its step scatters from glass to glass by 0.6 to 1.2 V, depending on the layer, so only the mean of many is a prediction. A state's shares are as the DFT code divides it among the atoms, and another division would give other shares.", "zero_of_the_shifts": "The blank only adds HfO₂ to HfO₂, which should shift nothing, yet its vacuum step lies 0.26 ± 0.05 V from that of the stack with no layer, for an unknown cause. So the zero of these shifts is unsure by about that much, and those from the blank were mostly more negative than the measured ones.", "threshold_shift_of_all_cells_V": {"mean": -0.429, "standard_error": 0.064, "cells": 127, "mean_from_the_stack_with_no_layer": -0.161}, "r2SCAN": {"vacuum_step_hafnia_less_silica_eV": -0.81, "slab_gap_eV": 3.786, "highest_filled_state_shares": {"O": 0.95, "Si": 0.03, "Hf": 0.0, "Zr": 0.01, "Sr": 0.01}, "lowest_empty_state_shares": {"O": 0.4, "Si": 0.0, "Hf": 0.58, "Zr": 0.01, "Sr": 0.0}, "threshold_shift_V": -0.893, "largest_force_left_eV_per_angstrom": 0.512, "dopants": {"Sr": {"effective_coordination_number": 3.45, "oxygen_bond_angstrom": 2.442, "share_of_its_oxygens_on_Si": 0.88, "share_of_its_oxygens_on_Hf": 0.12}, "Zr": {"effective_coordination_number": 5.49, "oxygen_bond_angstrom": 2.106, "share_of_its_oxygens_on_Si": 0.46, "share_of_its_oxygens_on_Hf": 0.5}}, "Si_O_Si_bridges": 41, "oxygens_on_one_Si": 14, "O_O_bonds": 0}, "structure_from_the_learned_potentials": {"cell_angstrom": [10.5, 10.5, 29.0], "elements": "O O O O O Si Si Si Si O Si Si O O O O O O O O Si Si O O Si Si O O O O Si O O Si Si O O Si O O Si Si Si Si O Si O O O O O O Si Si O O O Si O O O O O Si O O O O O Si O O Hf O Hf Hf Hf Hf O O O O O O O O O O O Hf O O O O O O O O O O O O O O Hf Hf Hf O O O O O Hf Hf Hf O O O O O Hf Hf Hf Hf Hf Hf O Hf O Hf Hf O O O O O Hf Hf O O Hf O O O O O O O O Zr O Sr O O O O Zr O Zr Sr Zr O O O Zr Zr", "tags": "0110100111100100111001010110001111000011111110111000011100000000001110012211112111212112212221211212122112122121212112121221222211221111212221121111111111111111111111", "positions_angstrom": [[1.5, 6.109, 8.709], [3.67, 2.867, 14.92], [3.847, 0.362, 13.404], [9.453, 1.032, 5.382], [0.582, 8.3, 10.087], [4.208, 8.184, 6.387], [9.647, 2.476, 6.177], [0.842, 8.599, 11.731], [3.02, 9.484, 13.398], [6.66, 7.816, 13.973], [6.75, 4.263, 9.484], [3.072, 6.487, 8.576], [7.533, 4.379, 8.078], [7.883, 4.464, 13.413], [8.498, 3.562, 5.763], [2.8, 2.696, 7.701], [2.098, 1.573, 9.943], [2.116, 2.416, 12.659], [7.591, 9.429, 11.916], [9.347, 2.106, 7.74], [7.524, 4.675, 6.492], [6.733, 3.897, 12.341], [7.769, 8.031, 7.821], [2.194, 4.067, 10.678], [6.704, 9.218, 7.85], [0.126, 6.998, 9.162], [0.192, 9.978, 12.407], [3.265, 4.152, 5.617], [8.193, 6.123, 6.107], [9.105, 8.671, 5.581], [2.664, 2.651, 11.147], [5.387, 4.718, 11.853], [8.815, 0.288, 9.889], [7.353, 10.163, 10.493], [9.963, 10.041, 5.893], [0.976, 9.902, 5.374], [5.645, 8.907, 6.666], [2.952, 1.328, 8.566], [6.443, 0.979, 10.703], [4.081, 8.33, 14.022], [5.052, 6.035, 10.883], [7.37, 9.258, 13.526], [2.161, 2.811, 14.244], [5.199, 7.204, 13.549], [9.702, 5.941, 9.874], [2.338, 2.895, 6.144], [8.784, 9.107, 14.338], [3.707, 6.469, 10.085], [6.145, 5.749, 9.708], [3.351, 7.867, 7.74], [0.69, 3.065, 6.012], [9.98, 10.101, 7.516], [4.397, 5.188, 6.255], [5.242, 1.725, 9.963], [6.441, 9.208, 9.497], [5.256, 7.244, 11.932], [5.934, 4.643, 6.052], [2.359, 10.478, 5.989], [3.961, 5.355, 7.823], [3.424, 9.337, 5.567], [2.252, 0.192, 7.621], [2.692, 1.472, 5.394], [4.458, 0.77, 8.829], [8.807, 7.499, 6.714], [10.143, 7.243, 7.577], [4.354, 6.725, 5.64], [4.236, 2.216, 11.119], [7.531, 3.772, 10.86], [5.711, 3.053, 9.163], [9.003, 0.622, 8.297], [7.481, 0.161, 7.867], [2.462, 8.989, 11.973], [3.868, 4.996, 23.197], [5.018, 3.245, 23.622], [8.246, 8.336, 19.545], [5.665, 3.223, 18.107], [0.747, 6.667, 17.614], [0.444, 10.146, 18.204], [10.268, 3.255, 23.626], [4.237, 1.684, 17.96], [7.327, 8.135, 17.627], [1.998, 8.763, 17.752], [2.576, 3.253, 23.573], [2.25, 6.734, 16.132], [5.338, 4.996, 21.808], [9.244, 3.016, 19.178], [9.439, 3.425, 16.151], [5.337, 8.498, 21.806], [10.264, 10.254, 23.621], [8.871, 8.42, 16.279], [7.822, 10.252, 23.572], [7.864, 8.502, 21.614], [5.339, 1.499, 21.803], [1.166, 1.736, 14.905], [2.573, 10.25, 23.569], [4.676, 10.288, 16.203], [9.881, 5.258, 18.19], [2.617, 1.505, 21.614], [2.017, 9.468, 14.703], [2.615, 8.503, 21.609], [9.264, 10.38, 19.3], [5.015, 10.248, 23.618], [5.012, 6.746, 23.621], [9.959, 6.867, 15.96], [5.322, 10.491, 18.213], [1.203, 10.254, 22.096], [2.805, 1.668, 19.482], [7.866, 5.0, 21.616], [10.264, 6.751, 23.622], [6.548, 10.468, 14.172], [7.821, 6.755, 23.572], [9.19, 6.733, 20.098], [6.456, 3.249, 22.096], [8.013, 1.435, 19.585], [1.206, 3.255, 22.098], [10.069, 10.089, 16.324], [4.082, 6.581, 19.506], [7.868, 1.504, 21.615], [6.72, 10.156, 19.913], [7.825, 3.252, 23.573], [2.872, 4.913, 19.448], [3.865, 8.498, 23.194], [9.116, 8.501, 23.2], [5.602, 6.637, 18.105], [6.452, 6.748, 22.097], [9.119, 5.001, 23.2], [2.571, 6.753, 23.565], [3.871, 1.498, 23.197], [1.58, 6.793, 19.644], [8.315, 5.033, 19.517], [6.454, 10.25, 22.096], [0.087, 8.503, 21.81], [4.094, 3.35, 19.677], [6.771, 3.22, 19.932], [1.773, 4.72, 17.682], [4.404, 4.798, 17.512], [9.119, 1.504, 23.201], [3.029, 8.472, 19.56], [0.089, 1.507, 21.81], [2.616, 4.998, 21.612], [1.201, 6.752, 22.093], [1.48, 10.143, 19.972], [1.239, 1.531, 18.039], [0.087, 5.002, 21.808], [1.511, 3.313, 19.963], [6.708, 6.869, 19.903], [0.443, 7.331, 12.572], [3.933, 10.394, 19.705], [8.979, 1.467, 14.111], [3.495, 5.194, 15.635], [6.829, 1.411, 18.016], [10.27, 5.636, 13.794], [4.588, 8.566, 18.162], [4.805, 7.012, 16.263], [4.653, 5.791, 14.114], [6.92, 5.009, 18.028], [7.965, 2.936, 14.862], [6.29, 2.596, 13.236], [5.134, 1.338, 14.571], [0.259, 3.947, 9.466], [0.142, 3.387, 17.73], [6.256, 2.722, 15.965], [9.925, 8.254, 18.14], [1.779, 4.382, 14.591], [3.508, 8.561, 16.166], [10.499, 0.181, 14.265]]}, "structure_after_r2SCAN": {"cell_angstrom": [10.5, 10.5, 29.0], "elements": "O O O O O Si Si Si Si O Si Si O O O O O O O O Si Si O O Si Si O O O O Si O O Si Si O O Si O O Si Si Si Si O Si O O O O O O Si Si O O O Si O O O O O Si O O O O O Si O O Hf O Hf Hf Hf Hf O O O O O O O O O O O Hf O O O O O O O O O O O O O O Hf Hf Hf O O O O O Hf Hf Hf O O O O O Hf Hf Hf Hf Hf Hf O Hf O Hf Hf O O O O O Hf Hf O O Hf O O O O O O O O Zr O Sr O O O O Zr O Zr Sr Zr O O O Zr Zr", "tags": "0110100111100100111001010110001111000011111110111000011100000000001110012211112111212112212221211212122112122121212112121221222211221111212221121111111111111111111111", "positions_angstrom": [[1.5, 6.109, 8.709], [3.775, 2.91, 14.646], [4.461, 0.348, 12.879], [9.453, 1.032, 5.382], [0.742, 8.441, 9.83], [4.208, 8.184, 6.387], [9.647, 2.476, 6.177], [1.166, 8.796, 11.403], [3.377, 9.664, 12.907], [6.787, 8.203, 13.867], [6.639, 4.363, 9.4], [3.072, 6.487, 8.576], [7.533, 4.379, 8.078], [8.02, 4.507, 13.126], [8.498, 3.562, 5.763], [2.8, 2.696, 7.701], [1.963, 1.488, 9.865], [2.086, 2.006, 12.703], [7.503, 9.674, 11.801], [9.347, 2.106, 7.74], [7.524, 4.675, 6.492], [6.836, 3.992, 12.11], [7.769, 8.031, 7.821], [1.456, 3.831, 10.988], [6.704, 9.218, 7.85], [0.2, 7.065, 9.135], [0.403, 10.113, 11.991], [3.265, 4.152, 5.617], [8.193, 6.123, 6.107], [9.105, 8.671, 5.581], [2.339, 2.508, 11.128], [5.504, 4.762, 11.503], [8.778, 0.417, 9.884], [7.258, 10.351, 10.385], [9.963, 10.041, 5.893], [0.976, 9.902, 5.374], [5.645, 8.907, 6.666], [2.952, 1.328, 8.566], [6.374, 1.183, 10.581], [4.169, 8.326, 13.567], [5.187, 6.189, 10.718], [7.562, 9.606, 13.387], [2.23, 2.907, 14.095], [5.475, 7.336, 13.343], [9.785, 6.156, 10.062], [2.338, 2.895, 6.144], [9.061, 9.295, 13.886], [3.719, 6.486, 10.092], [6.178, 5.921, 9.455], [3.351, 7.867, 7.74], [0.69, 3.065, 6.012], [9.98, 10.101, 7.516], [4.397, 5.188, 6.255], [5.109, 1.874, 9.916], [6.385, 9.285, 9.471], [5.646, 7.348, 11.718], [5.934, 4.643, 6.052], [2.359, 10.478, 5.989], [3.961, 5.355, 7.823], [3.424, 9.337, 5.567], [2.252, 0.192, 7.621], [2.692, 1.472, 5.394], [4.458, 0.77, 8.829], [8.807, 7.499, 6.714], [10.143, 7.243, 7.577], [4.354, 6.725, 5.64], [3.977, 2.45, 10.927], [7.635, 3.866, 10.623], [5.57, 3.192, 9.092], [9.003, 0.622, 8.297], [7.481, 0.161, 7.867], [2.761, 9.323, 11.464], [4.139, 4.959, 22.592], [5.289, 3.208, 23.016], [8.508, 8.264, 18.958], [5.941, 3.238, 17.56], [0.939, 6.57, 16.998], [0.701, 10.105, 17.685], [10.539, 3.217, 23.02], [4.536, 1.672, 17.395], [7.589, 8.134, 17.039], [2.268, 8.824, 17.19], [2.847, 3.215, 22.967], [2.499, 6.802, 15.617], [5.61, 4.959, 21.202], [9.606, 2.866, 18.549], [9.428, 3.262, 15.744], [5.609, 8.46, 21.2], [10.536, 10.216, 23.015], [9.163, 8.395, 15.726], [8.094, 10.215, 22.966], [8.136, 8.464, 21.008], [5.61, 1.462, 21.197], [1.191, 2.14, 15.039], [2.844, 10.212, 22.963], [4.914, 10.304, 15.673], [10.212, 5.084, 17.524], [2.888, 1.467, 21.008], [2.36, 9.851, 14.186], [2.887, 8.466, 21.003], [9.511, 10.277, 18.771], [5.286, 10.211, 23.013], [5.284, 6.709, 23.015], [10.198, 6.836, 15.33], [5.615, 10.469, 17.708], [1.475, 10.217, 21.49], [3.114, 1.664, 18.914], [8.137, 4.963, 21.011], [10.535, 6.713, 23.016], [7.091, 10.94, 14.168], [8.092, 6.718, 22.966], [9.415, 6.607, 19.394], [6.728, 3.211, 21.49], [8.311, 1.381, 18.976], [1.478, 3.218, 21.492], [10.359, 10.131, 15.805], [4.329, 6.582, 18.954], [8.139, 1.466, 21.009], [6.969, 10.144, 19.328], [8.096, 3.215, 22.967], [3.135, 4.898, 18.821], [4.137, 8.46, 22.589], [9.387, 8.464, 22.594], [5.879, 6.665, 17.578], [6.724, 6.711, 21.491], [9.39, 4.963, 22.595], [2.843, 6.716, 22.959], [4.142, 1.461, 22.591], [1.83, 6.74, 18.992], [8.684, 4.832, 18.878], [6.726, 10.212, 21.49], [0.359, 8.466, 21.204], [4.388, 3.351, 19.108], [7.112, 3.174, 19.338], [2.103, 4.632, 16.98], [4.684, 4.866, 17.017], [9.391, 1.466, 22.595], [3.283, 8.449, 18.982], [0.36, 1.47, 21.204], [2.888, 4.961, 21.006], [1.473, 6.715, 21.487], [1.742, 10.04, 19.423], [1.552, 1.437, 17.577], [0.358, 4.965, 21.202], [1.809, 3.312, 19.353], [6.886, 6.996, 19.342], [1.031, 7.541, 12.34], [4.2, 10.382, 19.154], [9.448, 1.695, 13.372], [3.741, 5.266, 15.181], [7.121, 1.379, 17.41], [10.594, 5.617, 12.839], [4.84, 8.574, 17.603], [5.034, 7.08, 15.716], [5.025, 5.819, 13.708], [7.21, 5.025, 17.524], [8.136, 2.795, 14.386], [6.356, 2.666, 12.885], [5.259, 1.444, 14.359], [-0.378, 3.919, 9.567], [0.49, 3.211, 16.983], [6.364, 2.869, 15.53], [10.207, 8.198, 17.533], [2.012, 4.514, 14.039], [3.702, 8.618, 15.674], [10.79, 0.356, 13.819]]}, "run_times": ["melt and quench of 2 cells with the learned potential PET-MAD, 64 runs (166 atoms): 2,000 to 5,212 s each on 4 vCPUs (AMD EPYC, Intel Xeon).", "r²SCAN relaxation, 128 runs (166 atoms): 101 to 847 s each on 16 vCPUs (AMD EPYC, Intel Xeon).", "HSE06 single point, 4 runs (166 atoms): 490 to 643 s each on 16 vCPUs (AMD EPYC)."]}